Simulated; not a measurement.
{"step": "CH3C(CH2)(CH3)N* → CH3C(CH3)N* + CH2*", "face": "W(110)", "about": "Part of a network of reactions for the thermal atomic layer deposition of W on itself. The slab was cut from the crystal at rev-vdW-DF2's lattice (a = 3.172 Å), and is 6.7 Å thick, with its lowest 50% of atoms held. In rev-vdW-DF2's tests of this slab with Cl, CO and an adatom, a finer k-mesh than the energies' moved an energy of adsorption by up to 0.04 eV (2.1%), a wider cell (where the site was the same) by 0.010 eV (0.5%), and more held layers by 0.02 eV (0.8%), where the percentages are of those energies' mean size.", "method": "Plane-wave PAW DFT in our DFT code. rev-vdW-DF2 made the structures and vibrations, from starts that learned potentials proposed, and r²SCAN+rVV10, optB88-vdW and RPBE are single points on those structures. optB88-vdW is close kin to rev-vdW-DF2, so their agreement shows little, and RPBE has no dispersion, so it binds large fragments too weakly. A star marks what is adsorbed. Each fragment is alone in its cell on a clean face, where a film that grows is crowded and rough. Energies are electronic, with no zero-point energy unless they say so. The slab is W64, with its lowest 32 atoms held, in a cell of 1.14 nm² by 25 Å, with a dipole correction. Its k-mesh is 3×3 for structures and 3×3 for energies, which are extrapolated from a Gaussian smearing of 0.2 eV. Each energy had a search for lower electronic states. rev-vdW-DF2's also tested for a magnet, and the other methods have spin only where it found one. Wavenumbers are with the slab held still, so by the reduced mass the stretch of a bond to one of its atoms is too low, by up to about half where that atom is much the lighter. Reactants and products are each at their lowest found, and apart, from runs that aren't among those timed here. Atoms count as bonded within 1.22 times the sum of their covalent radii plus 0.1 Å, and hollows of different stacking aren't told apart.", "search": "The learned potential PET-MAD began 18 scans and 40 guesses with the bonds half made, and refined the lowest, which it also tried at 24 other places. Another learned potential climbed from 32 copies of the lowest tops. DFT tried 3 of the lowest paths, and a lower one may exist. Moves between sites and conformers are taken to be faster than the step. One calculator jumped between all these structures, which is the likely cause of any warning on its trajectory's energy.", "known_errors": ["Against 15 barriers of small molecules on Ru, Rh, Ir and NiAl, derived from measurements (three are those of functionals that match molecular beams, one of them RPBE), the mean absolute error was 0.41 eV (46% of the mean size) in rev-vdW-DF2, 0.50 (55%) in r²SCAN+rVV10, 0.35 (39%) in optB88-vdW and 0.16 (18%) in RPBE. On average rev-vdW-DF2 put the 7 from the gas 0.56 eV (77%) too low, the 5 splittings on the surface 0.29 eV (31%) too low and the 3 recombinations 0.28 eV (22%) too high. In rev-vdW-DF2, 29 differences between them of over 0.2 eV (0.87 on average) were 58% off, and 86% had the right sign. So rev-vdW-DF2 missed our pass mark (0.2 eV and 25%, with differences under 50% off and 85% right in sign). RPBE met it. Trends between faces are barely tested. No measured case had a halogen, a precursor or a large ligand, or was on Mo or a silicide.", "A random 162 steps were searched again on PET-MAD alone, about three times as hard and from another seed. In rev-vdW-DF2 its top was over 0.1 eV lower (about 14% of a typical barrier) in 24, and that much higher in 11. Only 10 of the lower ones were converged saddles that lead to the products, and those were at most 0.5 eV lower.", "As a test of the program alone, VASP made r²SCAN+rVV10 single points on the same structures for 1099 steps of smaller fragments without spin. Its barriers differed from our DFT code's by a mean 0.004 eV (0.6% of their mean size), and by at most 0.03."], "outcome": "The top is a saddle that was converged on DFT's forces, with a negative curvature along its mode. DFT relaxations from its two sides gave the structures before and after it. Those could stop at 0.05 eV/Å, so either may be a shelf and no true minimum.", "top_above_the_reactants_eV": {"rev-vdW-DF2": 0.55, "r²SCAN+rVV10": 0.53, "optB88-vdW": 0.59, "RPBE": 0.59, "range": "0.06 eV, 11% of their mean size (0.06 eV without RPBE)"}, "reaction_energy_eV": {"rev-vdW-DF2": -0.38, "r²SCAN+rVV10": -0.45, "optB88-vdW": -0.34, "RPBE": -0.37, "range": "0.11 eV, 29% of their mean size (0.11 eV without RPBE)", "signs": "agree"}, "rates": {"about": "By transition-state theory, at kT/h over the highest in free energy of the top and the two sides, with no tunnelling, diffusion or count of equivalent paths. Where two fragments meet, a constant is per site, and is to be multiplied by both coverages. The adsorbate's atoms vibrate harmonically on a rigid slab, with imaginary modes and those under 50 cm⁻¹ raised to that, which understates the entropy of what is loosely bound.", "°C": [200, 300, 400], "forward": {"rev-vdW-DF2_zero_point_change_to_the_top_eV": -0.1, "rev-vdW-DF2_prefactor_over_the_top_at_300_°C_per_s": "1.3e+13", "log10_rate_constant_per_s": {"rev-vdW-DF2": [8.2, 9.2, 9.8], "r²SCAN+rVV10": [8.4, 9.3, 9.9], "optB88-vdW": [7.8, 8.8, 9.5], "RPBE": [7.7, 8.7, 9.5], "range": [0.7, 0.6, 0.4], "range_without_RPBE": [0.6, 0.5, 0.4]}}, "backward": {"rev-vdW-DF2_zero_point_change_to_the_top_eV": 0.05, "rev-vdW-DF2_prefactor_over_the_top_at_300_°C_per_s": "4.3e+12", "log10_rate_constant_per_s": {"rev-vdW-DF2": [2.3, 4.1, 5.4], "r²SCAN+rVV10": [1.7, 3.6, 4.9], "optB88-vdW": [2.3, 4.1, 5.3], "RPBE": [1.8, 3.7, 5.0], "range": [0.6, 0.5, 0.5], "range_without_RPBE": [0.6, 0.5, 0.5]}}}, "in_rev-vdW-DF2": {"apart": {"CH3C(CH2)(CH3)N*": "C to 2 W; H to 1 W; N to 3 W", "CH2*": "C to 3 W; H to 1 W", "CH3C(CH3)N*": "C to 1 W; N to 3 W"}, "along_the_path": {"before": {"eV_against_the_top_on_the_structures_mesh": -0.55, "parting_C1–C4_Å": 1.56, "bonded": "C to 2 W; H to 1 W; N to 3 W"}, "top": {"eV_against_the_top_on_the_structures_mesh": 0.0, "parting_C1–C4_Å": 2.09, "bonded": "C to 3 W; H to 1 W; C to 1 W; N to 3 W"}, "after": {"eV_against_the_top_on_the_structures_mesh": -0.44, "parting_C1–C4_Å": 3.03, "bonded": "C to 3 W; H to 1 W; N to 3 W"}}, "at_the_top": {"bonds_to_the_slab_Å": {"C1–W(s)": [2.19, 2.35, 2.4], "H3–W(s)": [2.05], "C4–W(s)": [2.61], "N13–W(s)": [2.08, 2.11, 2.18]}, "own_bonds_Å": {"C1–H3": 1.15, "C4–C5": 1.51, "C4–C9": 1.52, "C4–N13": 1.4}, "bader_charge_e": -1.47, "bader_charges_e": {"C1": -0.69, "C4": 0.38, "C5": 0.02, "C9": 0.02, "N13": -1.32}, "work_function_eV": {"clean": 5.02, "with_it": 4.2}, "d_band_centre_of_the_bonded_atoms_when_clean_eV": 0.0, "largest_move_of_a_slab_atom_Å": 0.12, "wavenumbers_cm-1": "380i 102 128 136 173 240 262 281 348 372 438 464 505 552 561 708 818 881 905 961 1010 1039 1176 1217 1339 1355 1374 1396 1406 1427 1434 2480 2895 2911 2917 2973 2979 3010 3019", "structure_Å": "C1 0.00 0.00 1.63; H2 0.22 0.78 2.38; H3 -1.03 -0.37 1.96; C4 0.84 -1.71 2.47; C5 2.11 -1.36 3.22; H6 2.96 -1.17 2.55; H7 1.95 -0.47 3.85; H8 2.38 -2.20 3.88; C9 -0.29 -2.08 3.41; H10 -1.22 -2.27 2.87; H11 0.00 -3.01 3.93; H12 -0.45 -1.30 4.17; N13 0.94 -2.55 1.35; W(s) -1.54 -0.72 0.00; W(s) 0.36 1.77 0.05; W(s) 1.29 -0.83 0.06; W(s) -0.53 -3.37 0.07; W(s) 2.29 -3.43 0.04"}}, "run_times": ["a search for a fragment's poses with the learned potential PET-MAD (77 atoms): 423 s on 16 vCPUs (AMD EPYC).", "a search for a step's saddles with the learned potential PET-MAD (77 atoms): 574 s on 16 vCPUs (AMD EPYC).", "rev-vdW-DF2 search for a saddle and its ends in our DFT code, with the learned potential PET-MAD choosing the steps (77 atoms): 3,576 s on 16 vCPUs (Intel Xeon).", "rev-vdW-DF2 relaxation of a slab in our DFT code (64 atoms): 78 s on 16 vCPUs (Intel Xeon).", "rev-vdW-DF2 single point on a slab in our DFT code, with a search for lower electronic states, 3 runs (64 to 77 atoms): 122 to 915 s each on 16 vCPUs (AMD EPYC, Intel Xeon).", "r²SCAN+rVV10 single point on a slab in our DFT code, with a search for lower electronic states, 2 runs (64 to 77 atoms): 151 to 295 s each on 16 vCPUs (AMD EPYC, Intel Xeon).", "optB88-vdW single point on a slab in our DFT code, with a search for lower electronic states, 2 runs (64 to 77 atoms): 45 to 86 s each on 16 vCPUs (AMD EPYC, Intel Xeon).", "RPBE single point on a slab in our DFT code, with a search for lower electronic states, 2 runs (64 to 77 atoms): 29 to 58 s each on 16 vCPUs (AMD EPYC).", "searches for saddles and their ends with a learned potential, and not DFT (77 atoms): 5 s on one shared H100.", "rev-vdW-DF2 force constants of an adsorbate by finite differences in our DFT code, 3 runs (77 atoms): 700 to 1,152 s each on 16 vCPUs (AMD EPYC)."]}